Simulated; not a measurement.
{"formula": "AcNiSbH", "space_group": "P3m1", "property": "relaxed structure and formation energy", "method": {"name": "r²SCAN", "program": "dft", "known_error": "On compounds other than oxides and halides in our tests, it missed measured formation enthalpies by 0.06 eV per atom and volumes by 1.6% on average."}, "notes": ["A learned potential took the relaxation's first steps, and DFT finished it. No distortion of lower symmetry was looked for, except any that an order of spins or orbitals brings, so the crystal may be unstable against one.", "The values with spin–orbit coupling rest on a further run, with no atom moved. All the others leave it out.", "The hull is built from a list of measured and predicted phases of these elements, in the same method. Most of those were relaxed by a learned potential and then loosely by DFT, which in a few left the potential's cell as it was.", "In our tests the cohesive energies of 22 transition metals missed by 0.4 eV per atom on average, and a compound carries its elements' errors in proportion.", "The states at the Fermi level are averaged over about 0.1 eV.", "The formation energy leaves out zero-point energy, which matters with so much hydrogen.", "Our list of phases has no other structure of this formula, so none was compared.", "Actinium has no stable isotope, so this crystal is radioactive."], "values": {"formation_energy_eV_per_atom": -0.842, "energy_above_hull_meV_per_atom": 0, "cohesive_energy_eV_per_atom": 4.11, "band_gap_eV": 0.0, "states_at_fermi_level_per_eV_per_atom": 0.45, "unenhanced_sommerfeld_coefficient_mJ_per_K2_per_mol_of_atoms": 1.05, "density_g_per_cm3": 8.55, "volume_Å3_per_atom": 19.84, "magnetic_order": "none", "formation_energy_with_spin_orbit_eV_per_atom": -0.841, "band_gap_with_spin_orbit_eV": 0.0, "states_at_fermi_level_with_spin_orbit_per_eV_per_atom": 0.45, "dimensions_of_bonding": 3, "is_polar": true, "nearest_neighbours_Å": {"Ni–H": 1.56, "Ac–H": 2.6, "Ni–Sb": 2.6}, "neighbours": {"Ac": "3 H at 2.60 Å, 3 Ni at 3.24 Å and 6 Sb (3 at 3.43 and 3 at 3.48 Å)", "Ni": "1 H at 1.56 Å, 3 Sb at 2.60 Å and 3 Ac at 3.24 Å", "Sb": "3 Ni at 2.60 Å and 6 Ac (3 at 3.43 and 3 at 3.48 Å)", "H": "1 Ni at 1.56 Å and 3 Ac at 2.60 Å"}, "lowest_mixture_of_other_formulas": [{"formula": "AcNi2H6", "space_group": "P6/mmm", "share_of_atoms": 0.375, "formation_energy_eV_per_atom": -0.453, "structure_is_from": "Alexandria"}, {"formula": "AcSb", "space_group": "Fm-3m", "share_of_atoms": 0.333, "formation_energy_eV_per_atom": -1.515, "structure_is_by_analogy": true}, {"formula": "AcNi2Sb2", "space_group": "P4/nmm", "share_of_atoms": 0.208, "formation_energy_eV_per_atom": -0.708, "structure_is_by_analogy": true}, {"formula": "Ni", "share_of_atoms": 0.083}], "energy_above_that_mixture_meV_per_atom": -20}, "structure": {"cell": {"a": 4.451, "c": 4.626}, "sites": [["Ac", "1a", 0, 0, 0], ["Ni", "1b", "1/3", "2/3", 0.4262], ["Sb", "1c", "2/3", "1/3", 0.5086], ["H", "1b", "1/3", "2/3", 0.0886]], "relaxed_in": "r²SCAN", "before_relaxation": {"source": "a calculated one from the Alexandria database", "space_group": "P3m1", "cell": {"a": 4.464, "c": 4.607}, "sites": [["Ac", "1a", 0, 0, 0], ["Ni", "1b", "1/3", "2/3", 0.4285], ["Sb", "1c", "2/3", "1/3", 0.5096], ["H", "1b", "1/3", "2/3", 0.0832]]}}, "notes_on_the_results": {"notes": ["Through its 3 H, Ac shares corners with 6 Ac (Ac–H–Ac 118°). That count leaves out Ni and Sb.", "The formation energy is relative to fcc Ac, ferromagnetic fcc Ni, rhombohedral Sb and H₂ molecules.", "The relaxed crystal is itself among the listed phases, one from Alexandria.", "No lower state came from starting with parallel or opposed spins. The first, coarse run had moments, which died in the relaxation."]}, "run_times": {"relaxation_and_ground_state": ["The learned potential PET-OMat, first guess at the structure, which DFT may not use (4 atoms): 11 s on 4 vCPUs (AMD EPYC).", "r²SCAN single point, 7 runs: from 5 s (4 atoms, 486 k-points, light settings) to 32 s (4 atoms, 486 k-points, spin-polarised, light settings) on 4 vCPUs (AMD EPYC), summing to 2.0 min.", "r²SCAN single point, 2 runs (8 atoms, 256 k-points, spin-polarised, light settings): 19 s to 2.5 min each on 16 vCPUs.", "r²SCAN relaxation, 2 runs (4 atoms, 600 k-points, spin-polarised): 2.2 min (9 steps) and 2.5 min (10 steps) on 4 vCPUs (AMD EPYC).", "r²SCAN relaxation (4 atoms, 15×15×15 k-mesh, 5 steps): 39 s on 16 vCPUs (AMD EPYC).", "r²SCAN single point with band energies (4 atoms, 675 k-points, bands at 346 k-points): 18 s on 4 vCPUs (AMD EPYC).", "r²SCAN single point with density of states (4 atoms, 13×13×13 k-mesh): 28 s on 4 vCPUs (AMD EPYC).", "r²SCAN+SOC single point with density of states (4 atoms, 13×13×13 k-mesh): 89 s on 16 vCPUs (Intel Xeon).", "Together these used 1.8 vCPU-hours."]}}